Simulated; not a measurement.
{"formula": "CsH2PO3", "space_group": "P2_1/c", "property": "lattice thermal conductivity", "of": {"temperature_K": 300}, "method": {"name": "the phonons' Boltzmann equation with three-phonon, four-phonon and isotope scattering, and wave-like tunnelling between branches, on forces from r²SCAN", "program": "The DFT code, phono3py 4.13 and FourPhonon 1.3, with our own scripts for the force constants", "known_error": "In our tests near 300 K, some in PBEsol, crystals that were too anharmonic for this method or had imaginary modes came out at 0.3 to 4 times the measured value."}, "notes": ["An element's sites are numbered in the order in which the structure lists them.", "Wavevectors q are in the reciprocal axes of the conventional cell.", "The remaining notes are on the crystal's structure and ground state.", "The gap in r²SCAN is typically 20 to 30% too narrow, by our tests."], "caution": "Some of these results are doubtful; see the notes after them.", "structure": {"cell": {"a": 7.912, "b": 8.973, "c": 13.203, "beta": 104.82}, "sites": [["Cs", "4e", 0.0594, 0.0176, 0.2307], ["Cs", "4e", 0.401, 0.2468, 0.4878], ["H", "4e", 0.1918, 0.5938, 0.0219], ["H", "4e", 0.2305, 0.148, 0.6839], ["H", "4e", 0.2659, 0.6033, 0.5562], ["H", "4e", 0.3703, 0.6272, 0.2473], ["P", "4e", 0.0718, 0.7131, 0.0067], ["P", "4e", 0.4659, 0.0065, 0.7515], ["O", "4e", 0.0048, 0.7297, 0.1023], ["O", "4e", 0.0587, 0.1905, 0.5973], ["O", "4e", 0.1874, 0.6469, 0.491], ["O", "4e", 0.323, 0.1325, 0.7506], ["O", "4e", 0.4078, 0.5143, 0.6416], ["O", "4e", 0.4623, 0.5148, 0.8428]], "relaxed_in": "r²SCAN", "starting_structure": "a measured one from the Crystallography Open Database"}, "values": {"conductivity_W_per_m_K": null}, "ground_state": {"method": "r²SCAN", "program": "dft", "energy_above_hull_meV_per_atom": 8, "magnetic_order": "none"}, "notes_on_the_results": {"notes": ["The conductivity isn't settled, since the calculation gives its phonons a mean width of 39.2% of their frequencies, counting none as over 100%, which is too wide for the method, whose limit is 8%. That width may be the method's error, since the crystal has stiff bonds, with phonons up to 3067 cm⁻¹, and where such bonds swing, as in a molecular ion, this method can overstate four-phonon scattering. Without four-phonon scattering, whose calculated rates are unsure once they are so high, the mean width would be 6.5%. The fitted force constants give no imaginary phonon.", "The solution itself came to 0.92 W/(m K), as a mean over directions. That and the figures below may be far off, and count as no values. In our tests, crystals that were too anharmonic mostly came out at 0.4 to 0.9 times their measured conductivities, but CuI at 4 times. The force constants were fitted to the forces in 70 randomly displaced supercells, with Born charges found by perturbation theory with r²SCAN.", "By direction, the solution came to 0.90 W/(m K) along a, 0.87 along b and 0.91 along c, and its principal values are 0.77, 0.87 and 1.14. The lowest lies 37° from a.", "The heat capacity is 1.47 MJ/(m³ K). In displacements as large as classical thermal motion's, the cubic forces are 17% of the harmonic ones. The strongest bonds set that figure, which says little of a loosely held atom. Over all the modes, most of which carry little heat, the phonons' widths are on average 39.2% of their frequencies, and would be 6.5% without four-phonon scattering. Four-phonon collisions make 56% of the scattering of those that carry the heat.", "Half of the heat is carried by phonons below 22 cm⁻¹, and nine tenths below 87, in a spectrum that reaches 3067 and whose widest gap runs from 1270 to 2390. Half is carried by free paths of over 3.4 nm, in modes that hold 0.77% of the heat capacity. Half is carried by phonons that are faster than 1.2 km/s, and half by those that live longer than 2.0 ps. These medians follow whichever modes still carry the heat, so more scattering can raise them.", "By frequency, in steps of 25 cm⁻¹ from zero, the shares of the heat are 54, 32, 3, 1, 1, 0, 0, 0, 2 and 2%, with 5% above 250. By branch, counted from the lowest at each wavevector, the first 6 carry 34, 22, 11, 6, 3 and 1%, and the other 162 together 22%.", "These are the 8 modes with the largest shares of the heat on this mesh of 75 wavevectors, each with its number of equivalent wavevectors, its frequency, speed and lifetime, and their joint share: branch 1 at q = (0, 1/5, 0), ×2, 8 cm⁻¹, 1.1 km/s, 18 ps, 5.0%; branch 1 at q = (1/5, 0, 0), ×2, 10 cm⁻¹, 1.2 km/s, 14 ps, 4.9%; branch 2 at q = (0, 1/5, 0), ×2, 13 cm⁻¹, 1.7 km/s, 7.3 ps, 4.7%; branch 1 at q = (1/5, 1/5, 0), ×4, 16 cm⁻¹, 1.6 km/s, 3.6 ps, 3.7%; branch 1 at q = (1/5, 1/5, −1/3), ×4, 16 cm⁻¹, 1.2 km/s, 5.3 ps, 3.1%; branch 1 at q = (0, 1/5, 1/3), ×4, 14 cm⁻¹, 1.5 km/s, 3.0 ps, 2.9%; branch 3 at q = (1/5, 1/5, 0), ×4, 29 cm⁻¹, 1.8 km/s, 1.9 ps, 2.7%; branch 2 at q = (1/5, 1/5, −1/3), ×4, 22 cm⁻¹, 1.6 km/s, 2.5 ps, 2.7%. The modes nearest Γ also stand for the longer waves that the mesh misses, so their shares, and those of the lowest frequencies, depend on the mesh. The four-phonon rates are sampled at random, so the lifetime and share of a mode that is scattered mostly that way can be far off.", "It would be 19% higher without four-phonon scattering, the same with one isotope of each element, and the same by relaxation times, which treat every collision as resisting the flow. Tunnelling between modes gives 90% of it, or 0.83 W/(m K), which is left out of the shares of the heat above. Our own correction for the longest sound waves, which phono3py's mesh samples poorly, gives 2% of the conductivity. In grains of 100 nm, whose walls scatter every phonon, it is 0.92 W/(m K), or 100% as much. That includes 0.83 W/(m K) of tunnelling, which was calculated again with the walls' scattering added to the modes' widths. Of the heat in those grains, tunnelling aside, half is carried below 23 cm⁻¹ and nine tenths below 99, and the lowest three branches carry 66%. With tunnelling, the conductivity within such a grain is 0.90 W/(m K) along a, 0.86 along b and 0.91 along c. Tunnelling isn't calculated again for the mean values without four-phonon scattering and with one isotope of each element, but is held at 0.83 W/(m K).", "By the fitted force constants, the lowest optical mode at Γ is 32 cm⁻¹, with 71% of its kinetic energy on Cs (43% on Cs2 and 28% on Cs1), 17% on O and 11% on P; and the lowest mode of the waves that double the cell, at q = (0, 1/2, 0), is 20 cm⁻¹, moving the atoms mostly along a, with 66% of its kinetic energy on Cs (34% on Cs2 and 32% on Cs1), 20% on O and 13% on P. Under 40 cm⁻¹ the fit can be off by tens of cm⁻¹, and can hide a weak instability. A mode can be low because its atoms are heavy, so these shares needn't show which atom is held most loosely.", "At 300 K its phonons are strongly damped. Heat then also shifts their frequencies, which is left out, and can change the value by a third or more. The widths and the four-phonon share may be too high, and the conductivity too low, since the crystal has stiff bonds, with phonons up to 3067 cm⁻¹, and where such bonds swing, as in a molecular ion, this method can overstate four-phonon scattering. Hydrogen's zero-point motion is large, and its effect on the force constants is left out. In our test, r²SCAN gave LiH 1.5 times its measured conductivity, and NaH 3 times a pressed pellet's.", "A separate calculation of its harmonic spectrum, by frozen waves, found no imaginary mode at its own wavevectors."]}, "run_times": {"this_property": ["Drawing of randomly displaced supercells: 12 s on 4 vCPUs (AMD EPYC).", "r²SCAN single point, 74 runs: from 8 s (168 atoms, 1 k-point) to 65 s (280 atoms, 2 k-points) on 16 vCPUs, summing to 37 min.", "r²SCAN DFPT permittivity and Born charges with their ground state (56 atoms, 12 k-points, further k-points of its own for the field's response): 31 s on 16 vCPUs (AMD EPYC).", "phono3py and FourPhonon, phonon Boltzmann transport with three-phonon scattering and randomly sampled four-phonon processes, after a fit of force constants to given forces (56 atoms, 75 three-phonon q-points): 23 min on 32 vCPUs (AMD EPYC).", "Together these used 22 vCPU-hours."]}}